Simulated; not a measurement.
{"formula": "Cu2CdSnTe3S", "space_group": "Cm", "property": "Seebeck coefficient against doping and temperature", "of": {"carriers": "holes"}, "method": {"name": "Boltzmann equation at a constant relaxation time, on HSE06's bands with spin–orbit coupling, as our own script fitted them to its levels and r²SCAN's", "program": "The DFT code and BoltzTraP2 26.3.1", "known_error": "In our tests on five undoped semimetals at 300 K, it had the wrong sign in two, and missed the measured coefficients by 8 to 79 μV/K, while it gave another, Fe₂VAl, a false gap of about 1 eV. In later tests with the DFT code on ScAs and WSi₂, whose bands overlap by over 1 eV, it had the right signs, and missed their small coefficients by up to 7 μV/K. In our tests on 16 doped crystals with gaps under 1 eV in r²SCAN, it missed 66 measured coefficients by 20 μV/K in the median, and nine in ten by under 70."}, "notes": ["BoltzTraP2 interpolated the bands from 373 k-points that symmetry leaves distinct, and misses further points near the edges by about 2 meV.", "The undoped values hang on the gap, and the coefficient above all on the assumption that electrons and holes have the same relaxation time. At 300 and 600 K they hold only for a perfect crystal, since a real one's defects can outnumber so few carriers. At 300 K the coefficient can be tens of μV/K off, since the sums count no state over 18 kT from the Fermi level.", "Each mass is that of one parabolic band with as many holes and the same conductivity or Seebeck coefficient. Those are of the holes alone, and count the undoped crystal's own among them.", "The values without an axis are for grains of all orientations side by side. In so low a symmetry the axes are the conductivity's principal ones, which are found anew at each doping and temperature.", "While one sign of carrier conducts, the coefficient depends on how the relaxation time changes with energy, and not on its length. The second set of values has scattering in proportion to the density of states, which in doped crystals missed measurements by more, nearly always falling short, and sometimes had the wrong sign.", "Doping only moves the Fermi level in the static crystal's bands, which is crude at 10²¹ per cm³. Phonon drag and polarons are left out, and whether the crystal can be so doped or so heated isn't calculated.", "The remaining notes are on the crystal's structure and ground state.", "The ground state's two gaps alone don't show whether spin–orbit coupling has inverted the bands.", "r²SCAN+rVV10 puts Cu's and Ag's filled d levels too high, so such a compound's gap is typically 0.6 to 1.1 eV too narrow, and can close."], "caution": "Some of these results are doubtful; see the notes after them.", "values": {"net_doping_per_cm3": [1e+18, 1e+19, 1e+20, 1e+21], "seebeck_coefficient_microvolt_per_K": {"300 K": [410, 228, 104, 39], "600 K": [538, 353, 185, 77], "900 K": [100, 413, 247, 110]}, "seebeck_coefficient_with_scattering_by_density_of_states_microvolt_per_K": {"300 K": [321, 139, 45, 5], "600 K": [418, 249, 101, 17], "900 K": [-222, 270, 149, 34]}, "seebeck_coefficient_by_axis_microvolt_per_K": {"best conducting": {"300 K": [399, 216, 94, 38], "600 K": [526, 340, 176, 77], "900 K": [148, 408, 241, 110]}, "second": {"300 K": [425, 243, 110, 36], "600 K": [546, 361, 186, 71], "900 K": [108, 412, 244, 102]}, "third": {"300 K": [421, 239, 117, 43], "600 K": [553, 372, 201, 85], "900 K": [16, 426, 264, 120]}}, "conductivity_over_relaxation_time_1e18_per_ohm_m_s": {"300 K": [0.057, 0.55, 4.6, 39], "600 K": [0.048, 0.47, 4.4, 38], "900 K": [0.11, 0.44, 4.2, 36]}, "conductivity_over_relaxation_time_by_axis_1e18_per_ohm_m_s": {"best conducting": {"300 K": [0.092, 0.86, 6.3, 50], "600 K": [0.069, 0.67, 5.9, 49], "900 K": [0.14, 0.6, 5.5, 46]}, "second": {"300 K": [0.048, 0.48, 4.5, 36], "600 K": [0.046, 0.45, 4.3, 35], "900 K": [0.11, 0.43, 4.1, 33]}, "third": {"300 K": [0.031, 0.3, 2.9, 31], "600 K": [0.03, 0.3, 2.9, 30], "900 K": [0.087, 0.3, 3.0, 29]}}, "undoped_seebeck_coefficient_microvolt_per_K": {"300 K": -441, "600 K": -257, "900 K": -172}, "undoped_seebeck_coefficient_with_scattering_by_density_of_states_microvolt_per_K": {"300 K": -740, "600 K": -464, "900 K": -335}, "undoped_seebeck_coefficient_by_axis_microvolt_per_K": {"best conducting": {"300 K": -274, "600 K": -207, "900 K": -146}, "second": {"300 K": -464, "600 K": -224, "900 K": -141}, "third": {"300 K": -683, "600 K": -366, "900 K": -242}}, "undoped_conductivity_over_relaxation_time_1e18_per_ohm_m_s": {"300 K": 6.3e-06, "600 K": 0.0082, "900 K": 0.12}, "undoped_conductivity_over_relaxation_time_by_axis_1e18_per_ohm_m_s": {"best conducting": {"300 K": 7.9e-06, "600 K": 0.0099, "900 K": 0.14}, "second": {"300 K": 6e-06, "600 K": 0.0079, "900 K": 0.11}, "third": {"300 K": 4.9e-06, "600 K": 0.0068, "900 K": 0.1}}, "undoped_carriers_of_each_sign_per_cm3": {"300 K": 34000000000000.0, "600 K": 4.9e+16, "900 K": 8.1e+17}, "fermi_level_below_the_valence_band_top_eV": {"300 K": [-0.05, 0.01, 0.12, 0.38], "600 K": [-0.18, -0.06, 0.09, 0.36], "900 K": [-0.31, -0.16, 0.04, 0.33]}, "conductivity_mass_in_electron_masses": {"300 K": [0.49, 0.52, 0.62, 0.72], "600 K": [0.59, 0.6, 0.64, 0.74], "900 K": [0.65, 0.65, 0.67, 0.78]}, "seebeck_mass_in_electron_masses": {"300 K": [0.52, 0.56, 0.81, 1.3], "600 K": [0.76, 0.78, 0.91, 1.3], "900 K": [0.94, 0.95, 1.0, 1.4]}, "highest_power_factor_over_relaxation_time_1e10_W_per_m_K2_s": {"300 K": 6.0, "600 K": 23, "900 K": 44}, "doping_at_that_power_factor_per_cm3": {"300 K": 1e+21, "600 K": 1e+21, "900 K": 1e+21}, "seebeck_coefficient_at_that_power_factor_microvolt_per_K": {"300 K": 39, "600 K": 77, "900 K": 110}, "with_a_coefficient_of_at_least_100_microvolt_per_K": {"highest_power_factor_over_relaxation_time_1e10_W_per_m_K2_s": {"300 K": 5.0, "600 K": 21}, "doping_at_that_power_factor_per_cm3": {"300 K": 1e+20, "600 K": 5e+20}, "seebeck_coefficient_at_that_power_factor_microvolt_per_K": {"300 K": 101, "600 K": 101}}, "gap_of_these_bands_eV": 0.62}, "structure": {"cell": {"a": 8.544, "b": 8.569, "c": 7.3, "beta": 125.2}, "sites": [["Cu", "4b", 0, 0.2241, 0], ["Cd", "2a", 0.4687, 0, 0.4588], ["Sn", "2a", 0.0053, 0, 0.4693], ["Te", "2a", 0.6062, 0, 0.1873], ["Te", "4b", 0.1336, 0.25, 0.763], ["S", "2a", 0.101, 0, 0.2046]], "relaxed_in": "r²SCAN+rVV10", "starting_structure": "a calculated one from the Open Quantum Materials Database"}, "ground_state": {"method": "r²SCAN+rVV10", "program": "dft", "energy_above_hull_meV_per_atom": 32, "magnetic_order": "none"}, "notes_on_the_results": {"notes": ["The bands are r²SCAN's, corrected by a fit to HSE06's own levels at 50 k-points. Near the edges the fit misses a point that is left out of it by about 11 meV, on average.", "The bands have a gap of 0.62 eV, against a gap of 0.11 eV in r²SCAN with spin–orbit coupling. HSE06 was made self-consistent on a thin k-mesh, which can widen a narrow gap by about 0.05 eV.", "Within 0.3 eV of their top, the valence bands have maxima at Γ (one valley) and at Γ (one valley, in one spin–orbit branch, 0.10 eV lower). Where the coupling parts the spins, a valley that is named for a point may lie beside it.", "The undoped crystal's own electrons and holes change the coefficient by 10 μV/K or more up to 10¹⁹ per cm³ at 900 K, and the second set's often at heavier doping and lower temperature too. Those values hang on the gap, and on giving electrons and holes the same relaxation time.", "The highest power factor is sought among the dopings of 10¹⁷ to 10²¹ per cm³ that give the coefficient the carriers' own sign, and leave the Fermi level within 0.5 eV of the gap. At 300, 600 and 900 K it is still rising at one of those limits. At 300 and 600 K its coefficient is under 100 μV/K in size, so the carriers' own conduction of heat would leave a poor thermoelectric."]}, "run_times": {"this_property": ["r²SCAN single point, 2 runs (8 atoms): 8 s (45 k-points) and 16 s (180 k-points) on 4 vCPUs (AMD EPYC).", "r²SCAN single point with band energies (8 atoms, 5×5×5 k-mesh, bands at 172 k-points): 20 s on 16 vCPUs (AMD EPYC).", "r²SCAN single point with band energies, 2 runs (8 atoms, 5×5×5 k-mesh): 13 s (bands at 10 k-points) and 15 s (bands at 15 k-points) on 4 vCPUs (AMD EPYC).", "r²SCAN+SOC single point with band energies, 10 runs (8 atoms, 100 k-points): from 24 s (bands at 7 k-points) to 65 s (bands at 94 k-points) on 16 vCPUs (AMD EPYC), summing to 6.7 min.", "Gaussian-process model of a hybrid's correction to the bands, 4 runs: 2 to 4 s each on 4 vCPUs (Intel Xeon), summing to 11 s.", "HSE06+SOC single point with band energies, 3 runs (8 atoms, 16 k-points, light settings): from 4.0 min (bands at 12 k-points) to 5.8 min (bands at 18 k-points) on 16 vCPUs (AMD EPYC), summing to 15 min.", "BoltzTraP2, band interpolation and Boltzmann transport (8 atoms, 8 bands, 373 irreducible k-points): 22 s on 4 vCPUs (Intel Xeon).", "BoltzTraP2, band interpolation and search for valleys (8 atoms, 8 bands, 373 irreducible k-points): 17 s on 4 vCPUs (Intel Xeon).", "Together these used 6.1 vCPU-hours."]}}